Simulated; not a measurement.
{"formula": "La3Ag3In8", "space_group": "Immm", "property": "relaxed structure and formation energy", "method": {"name": "r²SCAN", "program": "dft", "known_error": "On alloys and other crystals with few anions or none in our tests, it missed measured formation enthalpies by 0.05 eV per atom and volumes by 1.5% on average. Its competing phases and elements may have used any of our builds. Put on one zero, their energies agreed within 0.13 meV per atom in nine of ten, but about one magnetic run in fifty ended in another state."}, "notes": ["A learned potential took the relaxation's first steps, and DFT finished it. No distortion of lower symmetry was looked for, except any that an order of spins or orbitals brings, so the crystal may be unstable against one.", "The hull is built from a list of measured and predicted phases of these elements, in the same method. Most of those were relaxed by a learned potential and then loosely by DFT, which in a few left the potential's cell as it was.", "In our tests the cohesive energies of 22 transition metals missed by 0.4 eV per atom on average, and a compound carries its elements' errors in proportion.", "The states at the Fermi level are averaged over about 0.1 eV.", "A label such as La1 counts that element's sites, in the structure's order.", "The formation energy is relative to double hcp La, fcc Ag and tetragonal In.", "Our list of phases has no other structure of this formula, so none was compared."], "values": {"formation_energy_eV_per_atom": -0.489, "energy_above_hull_meV_per_atom": 1, "cohesive_energy_eV_per_atom": 3.32, "band_gap_eV": 0.0, "states_at_fermi_level_per_eV_per_atom": 0.22, "unenhanced_sommerfeld_coefficient_mJ_per_K2_per_mol_of_atoms": 0.52, "density_g_per_cm3": 7.86, "volume_Å3_per_atom": 25.04, "magnetic_order": "none", "dimensions_of_bonding": 3, "is_polar": false, "nearest_neighbours_Å": {"In–In": 2.86, "Ag–In": 2.87, "La–Ag": 3.33, "La–In": 3.38}, "neighbours": {"La1": "12 In (8 at 3.52 and 4 at 3.56 Å) and 2 La at 4.14 Å", "La2": "4 Ag (2 at 3.33 and 2 at 3.75 Å), 12 In at 3.38 to 3.80 Å and 1 La at 4.14 Å", "Ag1": "4 In at 2.87 Å, 4 Ag at 2.96 Å and 4 La at 3.75 Å", "Ag2": "6 In (2 at 2.92 and 4 at 3.11 Å), 3 Ag (2 at 2.96 and 1 at 3.40 Å) and 2 La at 3.33 Å", "In1": "3 Ag (1 at 2.87 and 2 at 3.11 Å), 3 In (2 at 2.90 and 1 at 3.09 Å) and 4 La (2 at 3.38, 1 at 3.56 and 1 at 3.75 Å)", "In2": "4 In (1 at 2.86, 2 at 2.90 and 1 at 3.09 Å), 1 Ag at 2.92 Å and 5 La (2 at 3.48, 2 at 3.52 and 1 at 3.80 Å)"}, "lowest_mixture_of_other_formulas": [{"formula": "La3Ag4In7", "space_group": "C2/m", "share_of_atoms": 0.5, "formation_energy_eV_per_atom": -0.469, "structure_is_from": "Alexandria"}, {"formula": "La4AgIn12", "space_group": "Im-3m", "share_of_atoms": 0.455, "formation_energy_eV_per_atom": -0.562, "structure_is_from": "Alexandria"}, {"formula": "Ag", "share_of_atoms": 0.045}], "energy_above_that_mixture_meV_per_atom": 1}, "structure": {"cell": {"a": 4.853, "b": 10.309, "c": 14.01}, "sites": [["La", "2a", 0, 0, 0], ["La", "4i", 0, 0, 0.2956], ["Ag", "2d", 0.5, 0, 0.5], ["Ag", "4h", 0, 0.1647, 0.5], ["In", "8l", 0, 0.2918, 0.1356], ["In", "8l", 0, 0.3615, 0.3498]], "relaxed_in": "r²SCAN", "before_relaxation": {"source": "a calculated one from the Alexandria database", "space_group": "Immm", "cell": {"a": 4.874, "b": 10.394, "c": 14.052}, "sites": [["La", "2a", 0, 0, 0], ["La", "4i", 0, 0, 0.2958], ["Ag", "2d", 0.5, 0, 0.5], ["Ag", "4h", 0, 0.1643, 0.5], ["In", "8l", 0, 0.2926, 0.1367], ["In", "8l", 0, 0.3623, 0.3509]]}}, "notes_on_the_results": {"notes": ["The relaxed crystal is itself among the listed phases, one from Alexandria.", "No lower state came from starting with parallel spins.", "It has no gap, as the valence and conduction bands overlap, by at least 0.49 eV."]}, "run_times": {"relaxation_and_ground_state": ["The learned potential PET-MAD, first guess at the structure, which DFT may not use (14 atoms): 13 s on 4 vCPUs (Intel Xeon).", "r²SCAN single point, 2 runs (14 atoms): 15 s (96 k-points, light settings) and 23 s (45 k-points, spin-polarised) on 4 vCPUs (AMD EPYC).", "r²SCAN single point, 3 runs (14 atoms): from 11 s to 15 s (both of those: 96 k-points, spin-polarised, light settings) on 16 vCPUs (AMD EPYC), summing to 39 s.", "r²SCAN relaxation (14 atoms, 135 k-points, 5 steps): 16 s on 16 vCPUs (AMD EPYC).", "r²SCAN single point with band energies, 4 runs (14 atoms, 135 k-points): from 14 s (bands at 48 k-points) to 36 s (bands at 359 k-points) on 16 vCPUs (AMD EPYC), summing to 89 s.", "Together these used 42 vCPU-minutes."]}}